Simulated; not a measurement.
{"material": "amorphous Mg₀.₉Sc₀.₁O₁.₀₅ on 4H-SiC", "family": "amorphous insulators on GaN and silicon carbide", "design": {"channel": "4H-SiC", "host": "Mg", "guest": "Sc", "share": 0.1, "nitrogen": 0}, "what": "one cell of amorphous Mg₀.₉Sc₀.₁O₁.₀₅", "formula": "Mg56Sc6O65", "method": "Quenched from the melt with the learned potential PET-MAD, which also gave the vibrations, and relaxed with its cell in r²SCAN (our DFT code). The gap with vibrations is from one snapshot, so its difference from the gap at rest is noisy. A gap is at Γ. It passes over one filled level for every 20 anions, and up to as many empty ones that are spread over fewer than ten atoms. The optical permittivity is from r²SCAN in VASP.", "check_against_measurements": {"summary": "Barriers for holes were compared with 18 photoemission values from three groups, mostly of simple oxides on GaN. A change of insulator within one group's values was 0.63 eV off, against 1.03 eV for predicting no change, but among the metal oxides alone it was hardly better than predicting no change. Barriers for electrons failed the same check (1.6 eV off, no better than no change), and oxynitrides, the interface's own dipole and the other properties are unchecked.", "properties": {"barrier for holes": {"bar": "missed, with an error in a change of 0.63 eV, where 0.5 was allowed and predicting no change gives 1.03", "least_change_taken_as_resolved": "0.65 eV"}}, "failed": {"barrier for electrons": "an error in a change of 1.63 eV, against a bar of 0.50 and 1.60 for predicting no change"}}, "known_limit": "Against 12 measured cases on GaN and SiC, ten of this method's conduction edges were within about 0.8 eV, as often high as low. MgO's was about 3 eV too low, and that of an oxide of Al and Ti 1.5 eV too high. So a change in the barrier for electrons between insulators was no better than predicting none.", "caveats": ["By our own rule, a cell is partly crystallised if its cations' strongest Bragg peak is over half a perfect crystal's. Glassy ones have 0.15 to 0.4 of it, and some lie between.", "The hybrid's gaps of these glasses can miss those of real films by about 2 eV either way. Silica's is 9.9 eV against a measured 8.9 (Afanas'ev and Stesmans, 2000), and MgO's barriers on GaN are 2.3 eV for holes and 0.1 for electrons, against a measured 1.2 and 2.8 (Supardan and colleagues, 2019)."], "quench_ps": 13.8, "partly_crystallised": false, "density_g_cm3": 2.907, "optical_permittivity_zz": 3.017, "gap_ev": {"r2scan": 3.484, "hse06": 4.428, "dielectric_dependent_pbe0": 5.918, "dielectric_dependent_pbe0_with_vibrations": 5.502}, "cations": {"Mg": {"anions_around": 4.393, "median_bond_angstrom": 2.008}, "Sc": {"anions_around": 5.5, "median_bond_angstrom": 2.078}}, "largest_force_left_ev_angstrom": 0.013, "structure_from_learned_potential": {"lattice_angstrom": [[11.548, 0.0, 0.0], [0.0, 11.548, 0.0], [0.0, 0.0, 11.548]], "sites_fractional": [["Mg", 0.3016, 0.4128, 0.0354], ["O", 0.958, 0.6521, 0.6907], ["O", 0.1949, 0.5383, 0.0301], ["Sc", 0.9025, 0.0272, 0.1478], ["O", 0.1403, 0.4368, 0.7904], ["O", 0.071, 0.8547, 0.6019], ["O", 0.4976, 0.7166, 0.7544], ["Mg", 0.0192, 0.5524, 0.823], ["O", 0.8204, 0.3019, 0.3927], ["Mg", 0.8806, 0.6652, 0.9768], ["O", 0.0822, 0.3866, 0.4564], ["O", 0.3572, 0.7396, 0.2682], ["O", 0.8808, 0.5003, 0.9184], ["O", 0.0565, 0.3086, 0.0265], ["Mg", 0.23, 0.9154, 0.5834], ["O", 0.4266, 0.4985, 0.1128], ["Mg", 0.0731, 0.4601, 0.1116], ["Mg", 0.4136, 0.4093, 0.2491], ["Mg", 0.2362, 0.6405, 0.1701], ["Mg", 0.6388, 0.6727, 0.8344], ["O", 0.1042, 0.5668, 0.2412], ["Mg", 0.1473, 0.5301, 0.3954], ["Mg", 0.4921, 0.6454, 0.0648], ["Mg", 0.9807, 0.0268, 0.8337], ["Mg", 0.7778, 0.9156, 0.8929], ["Mg", 0.0685, 0.8878, 0.0134], ["Mg", 0.672, 0.1747, 0.9395], ["Mg", 0.5299, 0.7238, 0.3252], ["O", 0.7124, 0.6743, 0.6745], ["Mg", 0.4178, 0.155, 0.1534], ["Mg", 0.9368, 0.5838, 0.2538], ["Mg", 0.7581, 0.6547, 0.4799], ["Mg", 0.0793, 0.7888, 0.7655], ["O", 0.307, 0.2908, 0.1619], ["Mg", 0.3407, 0.0512, 0.3815], ["Mg", 0.1229, 0.1559, 0.6362], ["Mg", 0.9078, 0.4314, 0.4791], ["O", 0.5349, 0.3408, 0.5292], ["O", 0.1173, 0.9319, 0.8557], ["O", 0.6836, 0.3688, 0.0623], ["Mg", 0.1614, 0.1805, 0.1013], ["O", 0.7411, 0.4931, 0.5231], ["Mg", 0.6093, 0.9894, 0.4799], ["O", 0.7615, 0.9246, 0.1869], ["Mg", 0.0973, 0.394, 0.6285], ["O", 0.5746, 0.6553, 0.4786], ["Mg", 0.4043, 0.2154, 0.8849], ["O", 0.3869, 0.5161, 0.634], ["O", 0.3641, 0.8047, 0.5573], ["O", 0.9059, 0.9724, 0.9817], ["Mg", 0.2713, 0.7775, 0.4099], ["Mg", 0.3788, 0.7902, 0.8418], ["O", 0.3333, 0.2265, 0.4227], ["Mg", 0.6696, 0.2558, 0.1984], ["Mg", 0.6024, 0.9711, 0.2271], ["O", 0.077, 0.0268, 0.1147], ["O", 0.6509, 0.0227, 0.8705], ["O", 0.5115, 0.9009, 0.1089], ["Sc", 0.8806, 0.3269, 0.0357], ["Mg", 0.2003, 0.6877, 0.9526], ["O", 0.9261, 0.5917, 0.4201], ["Sc", 0.5363, 0.776, 0.6024], ["Mg", 0.5254, 0.4189, 0.0007], ["Mg", 0.2486, 0.0295, 0.8355], ["O", 0.5599, 0.1305, 0.2555], ["O", 0.3957, 0.3816, 0.8978], ["O", 0.6121, 0.93, 0.6379], ["Mg", 0.3722, 0.164, 0.6047], ["Mg", 0.8114, 0.5243, 0.678], ["Mg", 0.2001, 0.2986, 0.3442], ["Mg", 0.5798, 0.5262, 0.6089], ["O", 0.9291, 0.4009, 0.6517], ["O", 0.1803, 0.7929, 0.101], ["O", 0.255, 0.3041, 0.6362], ["Sc", 0.361, 0.3913, 0.5154], ["Mg", 0.6129, 0.2853, 0.6754], ["O", 0.18, 0.6582, 0.4965], ["O", 0.6073, 0.6648, 0.1875], ["Mg", 0.7253, 0.4361, 0.8929], ["O", 0.7538, 0.1924, 0.6484], ["Mg", 0.295, 0.6625, 0.6303], ["O", 0.5681, 0.3558, 0.2962], ["O", 0.8567, 0.8009, 0.4966], ["Mg", 0.5191, 0.9915, 0.9743], ["Sc", 0.3391, 0.8619, 0.1386], ["O", 0.9583, 0.9642, 0.3207], ["O", 0.8322, 0.1926, 0.1502], ["Mg", 0.1208, 0.0203, 0.2796], ["O", 0.9176, 0.4233, 0.1812], ["Mg", 0.8781, 0.2654, 0.7395], ["O", 0.2545, 0.0575, 0.6648], ["O", 0.2361, 0.7152, 0.7809], ["Mg", 0.7938, 0.8958, 0.3568], ["O", 0.7785, 0.022, 0.4811], ["O", 0.4724, 0.0764, 0.4912], ["Mg", 0.0136, 0.6981, 0.5293], ["Mg", 0.3095, 0.4318, 0.7627], ["O", 0.661, 0.4395, 0.7395], ["O", 0.7411, 0.7628, 0.9406], ["O", 0.9968, 0.1181, 0.5368], ["O", 0.5143, 0.1665, 0.0088], ["O", 0.2449, 0.1743, 0.9287], ["O", 0.6125, 0.8707, 0.3646], ["O", 0.7966, 0.271, 0.8879], ["O", 0.3144, 0.03, 0.2108], ["Mg", 0.6714, 0.3863, 0.4234], ["Mg", 0.7173, 0.7766, 0.1158], ["O", 0.0304, 0.7087, 0.9154], ["Mg", 0.94, 0.2762, 0.2737], ["Mg", 0.8426, 0.7812, 0.6709], ["O", 0.4042, 0.9599, 0.8542], ["Mg", 0.5238, 0.019, 0.7484], ["O", 0.8639, 0.9324, 0.7441], ["O", 0.2106, 0.9445, 0.4137], ["O", 0.0254, 0.1825, 0.7749], ["Mg", 0.842, 0.1765, 0.5009], ["Sc", 0.97, 0.9556, 0.4961], ["O", 0.486, 0.1842, 0.7365], ["Mg", 0.5072, 0.2174, 0.3962], ["O", 0.8365, 0.6526, 0.1389], ["Mg", 0.7536, 0.0235, 0.6588], ["Mg", 0.7051, 0.5392, 0.1216], ["O", 0.0915, 0.1993, 0.2666], ["O", 0.3014, 0.4536, 0.3671], ["Mg", 0.1215, 0.2823, 0.8725], ["O", 0.3693, 0.7369, 0.0005], ["O", 0.6144, 0.5597, 0.9622]]}, "structure_after_r2scan": {"lattice_angstrom": [[11.12, 0.006, -0.032], [0.006, 11.722, -0.014], [-0.032, -0.014, 11.705]], "sites_fractional": [["Mg", 0.2834, 0.4148, 0.037], ["O", 0.96, 0.647, 0.6889], ["O", 0.1777, 0.5424, 0.0136], ["Sc", 0.8982, 0.0286, 0.1476], ["O", 0.1421, 0.4339, 0.7919], ["O", 0.0784, 0.8504, 0.6059], ["O", 0.4906, 0.7183, 0.7491], ["Mg", 0.0303, 0.5591, 0.8293], ["O", 0.83, 0.2996, 0.4014], ["Mg", 0.8754, 0.6696, 0.9751], ["O", 0.1012, 0.3914, 0.4661], ["O", 0.3552, 0.741, 0.2702], ["O", 0.886, 0.5025, 0.9307], ["O", 0.0476, 0.3152, 0.0256], ["Mg", 0.2406, 0.9176, 0.5935], ["O", 0.4079, 0.5112, 0.1154], ["Mg", 0.0403, 0.4779, 0.0876], ["Mg", 0.4156, 0.4112, 0.2445], ["Mg", 0.243, 0.6293, 0.1621], ["Mg", 0.6338, 0.6732, 0.8312], ["O", 0.1071, 0.5504, 0.2323], ["Mg", 0.1504, 0.5333, 0.3915], ["Mg", 0.4976, 0.6506, 0.068], ["Mg", 0.9806, 0.027, 0.8368], ["Mg", 0.7778, 0.9093, 0.8899], ["Mg", 0.0637, 0.8892, 0.0138], ["Mg", 0.6493, 0.1758, 0.8967], ["Mg", 0.5306, 0.7202, 0.3266], ["O", 0.7108, 0.6765, 0.671], ["Mg", 0.4062, 0.149, 0.1572], ["Mg", 0.9411, 0.59, 0.2573], ["Mg", 0.7631, 0.6509, 0.4733], ["Mg", 0.078, 0.794, 0.7671], ["O", 0.3046, 0.2911, 0.1597], ["Mg", 0.3367, 0.0555, 0.3915], ["Mg", 0.1338, 0.1579, 0.6432], ["Mg", 0.9162, 0.4279, 0.4811], ["O", 0.5332, 0.3363, 0.5274], ["O", 0.1202, 0.9318, 0.8593], ["O", 0.675, 0.3739, 0.0574], ["Mg", 0.1485, 0.1892, 0.0988], ["O", 0.7424, 0.4926, 0.5175], ["Mg", 0.6086, 0.9884, 0.4822], ["O", 0.7603, 0.9233, 0.1921], ["Mg", 0.1026, 0.3957, 0.6337], ["O", 0.5743, 0.6531, 0.4764], ["Mg", 0.4033, 0.219, 0.8981], ["O", 0.3854, 0.5116, 0.6308], ["O", 0.3696, 0.8078, 0.5566], ["O", 0.9013, 0.9735, 0.9831], ["Mg", 0.2722, 0.7814, 0.4134], ["Mg", 0.3775, 0.7904, 0.8462], ["O", 0.3268, 0.2273, 0.4185], ["Mg", 0.6464, 0.2434, 0.1735], ["Mg", 0.5959, 0.9668, 0.2333], ["O", 0.0786, 0.0314, 0.11], ["O", 0.6512, 0.0162, 0.8684], ["O", 0.5146, 0.891, 0.1105], ["Sc", 0.8625, 0.3195, 0.0343], ["Mg", 0.1958, 0.6943, 0.954], ["O", 0.9375, 0.5864, 0.4205], ["Sc", 0.5471, 0.7731, 0.6011], ["Mg", 0.5172, 0.4347, 0.0056], ["Mg", 0.2506, 0.0322, 0.8436], ["O", 0.5499, 0.1238, 0.2584], ["O", 0.391, 0.3816, 0.9057], ["O", 0.6144, 0.9292, 0.638], ["Mg", 0.3861, 0.1708, 0.617], ["Mg", 0.8151, 0.5261, 0.6723], ["Mg", 0.1969, 0.3035, 0.3338], ["Mg", 0.5762, 0.5231, 0.6003], ["O", 0.9297, 0.3969, 0.6502], ["O", 0.1728, 0.7895, 0.1039], ["O", 0.2611, 0.2975, 0.6447], ["Sc", 0.3496, 0.3874, 0.5109], ["Mg", 0.6223, 0.29, 0.6696], ["O", 0.1876, 0.6578, 0.4933], ["O", 0.6149, 0.6565, 0.1933], ["Mg", 0.7216, 0.4427, 0.8899], ["O", 0.7598, 0.1872, 0.6482], ["Mg", 0.3025, 0.6645, 0.6327], ["O", 0.5704, 0.3476, 0.29], ["O", 0.8646, 0.7963, 0.4911], ["Mg", 0.526, 0.9876, 0.9814], ["Sc", 0.3343, 0.8575, 0.1423], ["O", 0.9636, 0.9649, 0.3149], ["O", 0.8231, 0.1921, 0.1488], ["Mg", 0.1254, 0.0255, 0.2714], ["O", 0.8884, 0.431, 0.1779], ["Mg", 0.8796, 0.2669, 0.7398], ["O", 0.2704, 0.058, 0.6751], ["O", 0.234, 0.7118, 0.7821], ["Mg", 0.7987, 0.897, 0.3597], ["O", 0.7834, 0.0203, 0.4806], ["O", 0.4742, 0.0837, 0.4989], ["Mg", 0.0207, 0.6953, 0.5321], ["Mg", 0.3164, 0.4324, 0.7647], ["O", 0.6631, 0.4433, 0.7342], ["O", 0.7309, 0.764, 0.9435], ["O", 0.0122, 0.1101, 0.5389], ["O", 0.5181, 0.1612, 0.0177], ["O", 0.2407, 0.1749, 0.9344], ["O", 0.6085, 0.8693, 0.3695], ["O", 0.7867, 0.2754, 0.8821], ["O", 0.3101, 0.0215, 0.2226], ["Mg", 0.6759, 0.3828, 0.4165], ["Mg", 0.717, 0.7776, 0.1195], ["O", 0.0234, 0.7189, 0.9117], ["Mg", 0.9256, 0.281, 0.2658], ["Mg", 0.8463, 0.7815, 0.6631], ["O", 0.4051, 0.9561, 0.864], ["Mg", 0.5215, 0.0111, 0.7514], ["O", 0.8687, 0.9254, 0.7455], ["O", 0.2, 0.9489, 0.4249], ["O", 0.0264, 0.1799, 0.7776], ["Mg", 0.8533, 0.1711, 0.5009], ["Sc", 0.9994, 0.9532, 0.4854], ["O", 0.5067, 0.1868, 0.7576], ["Mg", 0.5063, 0.2175, 0.3944], ["O", 0.8493, 0.6614, 0.1376], ["Mg", 0.7633, 0.0202, 0.6543], ["Mg", 0.7267, 0.5315, 0.1301], ["O", 0.0813, 0.2042, 0.262], ["O", 0.3083, 0.4551, 0.3631], ["Mg", 0.1179, 0.2848, 0.8739], ["O", 0.3673, 0.7363, 0.0029], ["O", 0.6103, 0.5644, 0.958]]}, "run_times": ["r²SCAN and HSE06 on the channel's crystal in our DFT code (8 atoms): 8 s on 16 vCPUs (Intel Xeon).", "melt, quench and vibrations of the glass with PET-MAD, 6 runs (127 atoms): 2,487 to 2,578 s each on 4 vCPUs (AMD EPYC).", "r²SCAN relaxation of the glass in our DFT code, 6 runs (127 atoms): 144 to 797 s each on 16 vCPUs (AMD EPYC).", "levels of the glass in our DFT code, once with HSE06 and twice with dielectric-dependent PBE0, 6 runs (127 atoms): 471 to 939 s each on 16 vCPUs (AMD EPYC, Intel Xeon).", "melt and quench of the insulator on the channel with PET-MAD, 10 runs (301 atoms): 1,082 to 2,079 s each on 16 vCPUs (AMD EPYC, Intel Xeon).", "r²SCAN relaxation of the stack in our DFT code, 10 runs (397 atoms): 174 to 667 s each on 16 vCPUs (AMD EPYC, Intel Xeon)."]}